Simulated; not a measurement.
{"property": "capture of carriers at a defect's level", "host": "4H-SiC", "formula": "SiC", "space_group": "P6_3mc", "defect": "Mg on a site of Si next to an interstitial C", "symbol": "Mg_Si–C_i", "level": "(+2/+1)", "lies_on": "the quasi-cubic site of Si", "method": "Every value is calculated by DFT, and not measured, in our plane-wave PAW DFT code. Each is under its method's name: the screened hybrid HSE06; DD-r²SCAN, which is r²SCAN with a share of 1/ε∞ = 0.151 of unscreened exact exchange; the middle-range hybrid HISS; or plain r²SCAN, whose gap is too narrow. The cell has 160 sites, on r²SCAN's lattice, with a shifted 2×2×2 k-mesh and smooth cutoffs centred on 390 eV (HSE06, DD-r²SCAN, HISS and r²SCAN). Each charge's start came from a search of many sites, shapes and spins in r²SCAN and HSE06, on an earlier build. HSE06 relaxed those starts. To find two states that a downhill path joins, one charge's structure is then given the other charge and relaxed. Each method relaxed both states at those spins, and followed each along the line through the minima, with closed shells kept unpolarised. Lower electronic states were searched for at both minima's structures, and not at the other points. The points take a looser SCF tolerance than the default, which moved a test's energy by under 0.2 meV. Where the carrier leaves its orbital on the defect, the difference of the two curves is extended as a straight line. Levels have Kumagai and Oba's correction (Phys. Rev. B 89, 195205), and count from that method's own band edges. The ions beyond the cell are added, as a second vibration that a point charge displaces, to the relaxation energies, Huang–Rhys factors, light, barriers and cross-sections. Cross-sections follow Alkauskas, Yan and Van de Walle (Phys. Rev. B 90, 075202), on each method's anharmonic curves. All take HSE06's electron–phonon coupling with the bands within 26 meV of the edge, uncorrected for the cell's charge, and a point charge's Sommerfeld factor at HSE06's harmonic mean mass. That analysis is by our own code. There is no spin–orbit coupling, dispersion term, vibrational entropy or narrowing of the gap by vibrations.", "lab_check": {"result": "This kind missed most of the marks that were set before it was compared with measurements. Only its levels passed. The figures are HSE06's, mostly for Si, Ge and GaN, and no gate oxide or silicon nitride was checked.", "levels": "Passed in HSE06 and DD-r²SCAN, and missed in the other two. 55 of 57 were found, and missed by 0.13 eV on average (10% of the gap), and by up to 0.67. DD-r²SCAN's missed by 0.13, HISS's by 0.18 and r²SCAN's by 0.28. Differences within a host missed by 0.14 eV, which is 90% of their mean size, though those over 0.2 eV had the right sign in 93% of pairs. The only three in oxides (Ga₂O₃ and ZnO) were all about 0.4 eV too shallow (34 to 71% of their depth). HSE06's gaps of GaN and AlN are 8% too narrow, and the other hybrids' 5 to 16% too wide. Oxides' gaps may be further off.", "relaxation_energies": "Missed. 20 were too large by 0.17 eV on average (53% of the measured mean), as an offset and not a factor, and the other hybrids' were larger still. In GaN about 0.07 eV of that comes from how the measured ones are defined. Changes within a host were good to 28%, and those over 0.1 eV had the right sign in 96% of pairs. Ten phonon energies were 37% too low, largely as they leave out the ions beyond the cell.", "light": "Missed. All 16 energies were too low, by 0.45 eV on average (17%; DD-r²SCAN's missed by 12% and HISS's by 11%) and by up to 1.3 in ZnO, though changes over 0.2 eV within a host all had the right sign. Ten widths in GaN were within 11% on average, but their order was unreliable.", "cross_sections": "Missed badly. 30 of 44 got a value. The 16 that release under three times their relaxation energy were off by a median factor of 10, and by up to 10⁵. The other 14 were off by a median factor of about 6,000, and by up to 10¹⁰ or more, nearly all too low, as were all 7 at attractive centres.", "barriers": "Missed. The cross-sections' own had a value for only 11, which missed by 0.02 eV on average, or as much as their size. Of the 16 classical barriers on the curves, 8 were under 0.1 eV, and the rest were 0.12 to 2.3 eV. So a high barrier or a small cross-section here doesn't show that the real capture is slow."}, "known_error": "A random sample, of 69 levels of 25 defects, was repeated in HSE06 in a cell about twice as large, at one k-point. In gaps over 2 eV the levels moved by 0.3% of the gap on average, the relaxation energies by 1.5% of their mean and the barriers by 5% of theirs. In narrower gaps those were 1.3%, 7% and 27%, the last mostly in a few cases. Cross-sections typically moved under twofold, but at worst by over 10⁵ (in Ge). By the later, fuller set of those repeats, about one in nine distances between the minima, and one in seven Huang–Rhys factors, moved by 10% or more. Searching 26 crossings in all coordinates changed their barriers by about 20% of their mean, and lowered 5 by over 0.1 eV. In a small cell, VASP's HSE06 repeated 172 sums of the two relaxation energies to 0.3% of their mean in the wider gaps, and to 0.5% in the narrower. In one more it ended in another electronic state, and was 55% higher. A barrier that rests on an extended curve is rough. Searching 61 defects again, with three times the random moves, found a lower state at 7 of their 183 stable charges (4%).", "definitions": "Q is the mass-weighted distance along the straight line from the higher charge's minimum (x = 0) to the lower's (x = 1). A charge's relaxation energy is its energy at the other's structure above its own minimum. Its phonon energy is from the cell's curvature along Q about that minimum, and its Huang–Rhys factor counts the phonons in its relaxation. A barrier on the curves is the least classical energy at which the two states meet, with the carrier at its band's edge. Tunnelling or a crossing off the line can make a real activation energy far lower, and a repulsive centre's field adds to it. Marcus's is (released − λ)²/4λ, for the mean relaxation energy λ, where the two are within twofold. A capture is inverted if it releases more than the final charge's relaxation energy. Light's energies are vertical ones, between the level and that band's edge. They're given where they lie in the gap and both charges keep the carrier on the defect, and don't show that it glows. A width is at half height, for a Gaussian. It takes one vibration along the line for all those in the cell, and so is narrower than they would give wherever soft and stiff ones both take part. A cross-section is for direct capture by many phonons alone, into one final structure, and is the coefficient over √(3kT/m), with the density-of-states mass. It leaves out capture through excited or hydrogen-like states, other vibrations, Auger capture and light, so a real one can be far larger. The carrier is taken to be in its band, though many oxides trap holes by themselves. A host's atom between the sites, with an empty site beside it, has sometimes just swung aside by about 1 Å, with its bonds whole. A small v is a vacancy.", "notes_with_values_in_HSE06_unless_they_name_another_method": ["Some of these results are doubtful; see the notes after them."], "band_gap_eV": {"HSE06": 3.14, "DD-r²SCAN": 3.5, "HISS": 3.68, "r²SCAN": 2.61}, "level_above_valence_band_eV": {"HSE06": 0.37, "DD-r²SCAN": 0.43, "HISS": 0.5, "r²SCAN": 0.04}, "distance_between_the_minima_u½Å": {"HSE06": 1.05, "DD-r²SCAN": 1.06, "HISS": 1.06, "r²SCAN": 1.04}, "longest_move_of_an_atom_Å": {"HSE06": 0.12, "DD-r²SCAN": 0.13, "HISS": 0.12, "r²SCAN": 0.13}, "part_of_each_relaxation_energy_from_ions_beyond_the_cell_eV": 0.09, "states": [{"charge": 2, "net_spin_μB": 0, "structure_in_HSE06": "One Mg lies between the sites, with 5 C at 1.89 to 2.06 Å and 3 Si at 2.29 to 2.51 Å. One C lies 0.79 Å from a 4-fold site of Si, with 3 C at 1.43 to 1.61 Å and 1 Mg at 1.91 Å. Those two atoms are 1.91 Å apart.", "relaxation_energy_eV": {"HSE06": 0.53, "DD-r²SCAN": 0.55, "HISS": 0.6, "r²SCAN": 0.46}, "phonon_energy_meV": {"HSE06": 60, "DD-r²SCAN": 61, "HISS": 64, "r²SCAN": 57}, "Huang_Rhys_factor": {"HSE06": 8.1, "DD-r²SCAN": 8.3, "HISS": 8.8, "r²SCAN": 7.3}}, {"charge": 1, "net_spin_μB": 1, "structure_in_HSE06": "One Mg lies between the sites, with 5 C at 1.89 to 2.11 Å and 3 Si at 2.32 to 2.54 Å. One C lies 0.89 Å from a 4-fold site of Si, with 3 C at 1.52 to 1.66 Å and 1 Mg at 1.90 Å. Those two atoms are 1.90 Å apart.", "relaxation_energy_eV": {"HSE06": 0.52, "DD-r²SCAN": 0.54, "HISS": 0.6, "r²SCAN": 0.48}, "phonon_energy_meV": {"HSE06": 58, "DD-r²SCAN": 58, "HISS": 62, "r²SCAN": 55}, "Huang_Rhys_factor": {"HSE06": 8.2, "DD-r²SCAN": 8.5, "HISS": 8.9, "r²SCAN": 7.8}}], "electron_capture": {"reaction": "Mg_Si–C_i(+2) + e⁻ → Mg_Si–C_i(+1)", "centre": "attractive", "energy_released_eV": {"HSE06": 2.77, "DD-r²SCAN": 3.08, "HISS": 3.18, "r²SCAN": 2.57}, "barrier_on_the_curves_eV": {"HSE06": "over 2.5", "DD-r²SCAN": "over 2.5", "HISS": "over 2.5", "r²SCAN": "over 2.5"}, "Marcus's_barrier_eV": {"HSE06": 2.39, "DD-r²SCAN": "over 2.5", "HISS": "over 2.5", "r²SCAN": 2.35}, "emitted_light_eV": {"HSE06": 2.25, "DD-r²SCAN": 2.53, "HISS": 2.59, "r²SCAN": 2.09}, "its_width_at_0_K_eV": {"HSE06": 0.44, "DD-r²SCAN": 0.44, "HISS": 0.48, "r²SCAN": 0.41}, "doubts_on_the_cross_section": "In HSE06 the capture releases over three times its relaxation energy, where one vibration gives far too little, and other routes usually take over. An attractive centre often captures much faster through its hydrogen-like states.", "direct_multiphonon_cross_section_at_300_K_cm²": {"HSE06": "under 1e-24", "DD-r²SCAN": "under 1e-24", "HISS": "under 1e-24", "r²SCAN": "under 1e-24"}, "in_HSE06": {"coupling_eV_per_u½Å": 0.036, "coupling_taken_at": "Mg_Si–C_i(+1)", "Sommerfeld_factor_at_300_K": 19.0}}, "hole_capture": {"reaction": "Mg_Si–C_i(+1) + h⁺ → Mg_Si–C_i(+2)", "centre": "repulsive", "energy_released_eV": {"HSE06": 0.37, "DD-r²SCAN": 0.43, "HISS": 0.5, "r²SCAN": 0.04}, "barrier_on_the_curves_eV": {"HSE06": 0.01, "DD-r²SCAN": 0.01, "HISS": 0.0}, "Marcus's_barrier_eV": {"HSE06": 0.01, "DD-r²SCAN": 0.01, "HISS": 0.0, "r²SCAN": 0.1}, "absorbed_light_that_frees_the_carrier_eV": {"HSE06": 0.89, "DD-r²SCAN": 0.97, "HISS": 1.09, "r²SCAN": 0.52}, "direct_multiphonon_cross_section_at_300_K_cm²": {"HSE06": 2.1e-17, "DD-r²SCAN": 2.6e-17, "HISS": 2.7e-17, "r²SCAN": 6.6e-19}, "its_range_among_the_hybrids_in_decades": 0.1, "in_HSE06": {"coupling_eV_per_u½Å": 0.057, "coupling_taken_at": "Mg_Si–C_i(+2)", "Sommerfeld_factor_at_300_K": 0.0028, "coefficient_at_300_K_cm³_per_s": 1.9e-10, "cross_section_cm²": {"150 K": 3.9e-18, "450 K": 4.2e-17}, "its_activation_energy_near_300_K_eV": 0.05}}, "agreement_between_methods": {"the_level_lies": {"in the gap's lower half": "HSE06, DD-r²SCAN, HISS and r²SCAN"}, "the_lower_barrier_on_the_curves_is": {"the hole's": "HSE06, DD-r²SCAN, HISS and r²SCAN"}, "the_electron's_capture_is": {"inverted": "HSE06, DD-r²SCAN, HISS and r²SCAN"}, "the_hole's_capture_is": {"not inverted": "HSE06, DD-r²SCAN, HISS and r²SCAN"}, "range_of_λ_among_the_hybrids_as_percent_of_its_mean": 13}, "atoms_in_HSE06": {"orbital_that_takes_the_carrier": "By Löwdin's projections at x = 0.5 and one k-point, which can make like atoms differ, it has 43% on C1 (mostly p) and 10% on C2 (mostly p), and 5% on the half of the atoms that is furthest from the defect.", "bonds_and_near_distances_that_change_most_Å_from_+2_to_+1": ["Si3–C4 2.175 → 2.072", "Si4–C3 2.170 → 2.070", "C2–Si2 2.009 → 1.910", "C2–C1 1.434 → 1.516", "C6–Mg1 2.046 → 2.112", "C3–C1 1.603 → 1.663"], "columns": "atom | place at x = 0, in Å from the defect's middle | move to x = 1, in Å | moments at x = 0 and 1, in μB | Bader charges likewise", "nearest_atoms": ["C1 | -0.48 -0.27 0.78 | -0.11 -0.06 -0.01 | 0.00 0.42 | -0.21 -0.33", "Mg1 | 0.48 0.27 -0.78 | 0.00 0.00 0.10 | 0.00 0.03 | 1.63 1.64", "C2 | 0.01 0.01 2.10 | -0.02 -0.01 0.04 | 0.00 0.08 | -1.68 -1.94", "C3 | -1.38 0.76 -0.05 | -0.05 0.03 -0.06 | 0.00 0.04 | -1.94 -2.10", "C4 | -0.04 -1.58 -0.05 | 0.00 -0.06 -0.06 | 0.00 0.04 | -1.94 -2.10", "C5 | 2.10 1.22 -0.49 | 0.01 0.01 0.00 | 0.00 0.00 | -2.88 -2.90", "C6 | 0.15 0.09 -2.79 | 0.01 0.01 0.03 | 0.00 0.00 | -2.84 -2.85", "Si1 | 1.95 1.13 -2.31 | -0.03 -0.02 0.01 | 0.00 0.00 | 2.80 2.82", "Si2 | -1.58 -0.91 2.92 | 0.05 0.03 -0.01 | 0.00 0.06 | 2.81 2.85", "Si3 | 0.05 -1.74 -2.21 | 0.01 0.00 0.04 | 0.00 0.01 | 2.71 2.75", "Si4 | -1.48 0.92 -2.21 | 0.00 0.01 0.04 | 0.00 0.01 | 2.72 2.76"]}, "curves_in_HSE06": {"columns": "x | Q in u½Å | the cell's energy in eV above its own minimum, of Mg_Si–C_i(+2) | of Mg_Si–C_i(+1). Brackets mark a point that the curve leaves out, as one charge's electrons are changing their state there or before it, and a dash one that wasn't obtained.", "points": ["-2.22 | -2.32 | 2.607 | 4.532", "-1.65 | -1.72 | 1.408 | 3.051", "-1.10 | -1.15 | 0.610 | 1.908", "-0.55 | -0.57 | 0.148 | 1.037", "0.00 | 0.00 | 0.000 | 0.432", "0.25 | 0.26 | 0.029 | 0.243", "0.50 | 0.52 | 0.115 | 0.108", "0.75 | 0.78 | 0.253 | 0.027", "1.00 | 1.05 | 0.442 | 0.000", "1.57 | 1.64 | 1.026 | 0.141", "2.17 | 2.26 | (1.789) | 0.603", "2.77 | 2.90 | (2.636) | 1.403", "3.41 | 3.56 | – | 2.592"]}, "host_crystal": {"primitive_cell_Å": ["3.0779 0.0000 0.0000", "-1.5390 2.6655 0.0000", "0.0000 0.0000 10.0772"], "supercell_matrix": [[0, 4, 0], [2, -1, -1], [-5, -2, 0]], "nearest_image_Å": 12.3, "means_over_directions_in_r²SCAN": {"optical_permittivity": 6.64, "static_permittivity": 10.0, "mean_longitudinal_optical_phonon_meV": 121}, "masses_of_one_band_and_valley_in_HSE06": {"electron": {"density_of_states": 0.35, "harmonic_mean": 0.34}, "hole": {"density_of_states": 1.6, "harmonic_mean": 0.68}}}, "notes_on_the_results": {"notes_with_values_in_HSE06_unless_they_name_another_method": ["This Mg_Si–C_i(+2) lies 0.44 eV above the lowest that was found at that charge, and so is metastable. The level between the two charges' lowest states is at 0.81 eV from the valence band's edge.", "In Mg_Si–C_i(+2), Mg has left its site.", "The search for starts, in HSE06 or r²SCAN, met a state well under its own lowest Mg_Si–C_i(+2), at this charge or another, in which the host had rearranged further or another defect had formed. That state wasn't taken as a start.", "In Mg_Si–C_i(+1), Mg has left its site."]}, "run_times": ["HSE06 relaxation and search for lower electronic states in our DFT code, 4 runs (161 atoms): 22 to 35 s each on one H100.", "HSE06 in our DFT code: both charges' relaxations, the points of both curves, and the searches for lower electronic states (161 atoms): 185 s on one H100.", "HSE06 relaxation of the perfect supercell, and band edges in the primitive cell, in our DFT code (160 atoms): 12 s on one H200.", "HSE06 electron–phonon couplings with the band edges in our DFT code (161 atoms): 90 s on one H100.", "DD-r²SCAN in our DFT code: both charges' relaxations, the points of both curves, and the searches for lower electronic states (161 atoms): 196 s on one H100.", "DD-r²SCAN relaxation of the perfect supercell, and band edges in the primitive cell, in our DFT code (160 atoms): 15 s on one H100.", "HISS in our DFT code: both charges' relaxations, the points of both curves, and the searches for lower electronic states (161 atoms): 246 s on one H100.", "HISS relaxation of the perfect supercell, and band edges in the primitive cell, in our DFT code (160 atoms): 33 s on one H200.", "r²SCAN in our DFT code: both charges' relaxations, the points of both curves, and the searches for lower electronic states (161 atoms): 1,090 s on 32 vCPUs (AMD EPYC 9755).", "r²SCAN relaxation of the perfect supercell, and band edges in the primitive cell, in our DFT code (160 atoms): 17 s on 32 vCPUs (AMD EPYC)."]}